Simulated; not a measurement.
{"film": "Pt", "face": "Pt(111)", "precursor": "Pt(CH3)3Cp", "co_reactants": ["CH3OH"], "abbreviations": {"CpH": "cyclopentadiene, C5H6", "Cp": "cyclopentadienyl, C5H5"}, "about": "A calculated cycle of thermal atomic layer deposition (ALD), in growth on one face of the film itself, so it says nothing of nucleation on another material. Its values are calculated, and use a measurement only where they say so. The precursor and the process may never have been tried, and volatility wasn't calculated. * marks an adsorbed species, (g) a gas and (s) a solid. Formulas show which atoms are joined, and no multiple bonds.", "caveat": "In rev-vdW-DF2's tests of this slab with Cl, CO and an adatom, a finer k-mesh than the energies' moved an energy of adsorption by up to 0.02 eV (1.5%), a wider cell (where the site was the same) by 0.03 eV (1.7%), and more held layers by 0.04 eV (2.7%), where the percentages are of those energies' mean size.", "series": ["Thermal ALD on Pt(111) with CH3OH, in which the metal's precursor changes", "Thermal ALD on Pt(111) from Pt(CH3)3Cp, in which the co-reactant changes", "Thermal ALD from Pt(CH3)3Cp and CH3OH, in which the film or its face changes"], "conditions": "Pt(CH3)3Cp at 10 Pa for 2 s, then CH3OH at 100 Pa for 10 s, each followed by 5 s in vacuum.", "method": {"slab": "The slab was cut from the crystal at rev-vdW-DF2's lattice (a = 3.954 Å), and is 6.8 Å thick, with its lowest 50% of atoms held.", "dft": "Plane-wave PAW DFT in our DFT code. Each adsorbed fragment and each step was calculated alone on a slab about 11 to 14 Å wide. Learned potentials proposed poses and paths, and rev-vdW-DF2 gave the structures and the adsorbates' harmonic vibrations. r²SCAN+rVV10, optB88-vdW and RPBE are single points on those. optB88-vdW is close kin to rev-vdW-DF2, so their agreement shows little. RPBE has no dispersion, and can leave a molecule unbound on those structures, which acts as a false barrier to its landing, so its kinetics means little for bulky precursors.", "network": "The steps were listed by rule: the loss of each ligand, the scissions of small fragments, chosen transfers of H and of ligands, and the ways to volatile products. A step outside that list may be faster. A metal complex or silane that any of our cycles doses is taken only in the pose in which it lands, even where a step makes it on the face. Some have a form that is lower by 0.2 to about 2 eV, so such a step can be far too slow. A larger ligand breaks down only by the one or two routes that a rough search with the learned potential PET-MAD found easiest, and takes H in one order. That choice matters: for one Ru precursor, adding other cycles' carbon fragments cut the growth 7 to 600 times, and the precursor's own deposition thousands of times.", "rates": "Harmonic transition-state theory, on the adsorbates' own modes less a saddle's lowest, with those under 50 cm⁻¹ raised to that, and ideal gases with their full entropy. There's no tunnelling, and equivalent paths count once. Diffusion and a molecule's landing in its adsorbed state are assumed to have no barrier. An atom joins or leaves a solid, with no barrier, as a bare adatom. On a flat face a lone one usually lies well above the solid, so the last ligand may leave more easily at a real step or island. A metal atom can also do so with one of the face's O, as at a kink, and in a further run with one halogen. Either can give etching, which may or may not be real. Where DFT's layers of a compound film's own elements, or of Al or Zn, gather into islands, atoms also pass straight between those and the solids, which can speed etching as well as growth, though a step's values are a lone adatom's. Other atoms first have to leave theirs.", "simulation": "Our own mean-field rate equations, with 15 sites a nm² and nothing fitted to measurements, ran from the clean face for up to 100 cycles. Residues can go on building up for thousands, so even a growth that isn't marked as still changing may later fall, or stop. By-products never return, one with a metal, Si or B but no C or H leaves no faster than its vapour pressure in that functional allows (where it isn't also a reactant, and the calculated solids and 100 Pa of O2 can make it up; RPBE's is often many powers of ten above the others', and can give false etching), and the face keeps its structure. In a cycle, residues stay on top and block the face, and a solid that their chemical potentials favour is only noted. The precursor was also run by itself, on the steps that all its cycles on this face share, and once more with its metal's carbides, nitrides, oxides and phosphides free to grow and one atomic layer of the film within reach. Any carbon of its own can also become graphite, with no barrier, in a third such run, and in no other. In those three its own O, and its N except on a nitride, are crowded as its other fragments are. No other solid has a surface of its own, so the model can miss the growth of an oxide that ends a real window. The cycles ended sooner only where they repeated exactly, or were very slow to integrate. Any others are marked as still changing if their deposit varied by over 5% plus 0.005 atoms a nm² in the last 30, unless they swing. A swing's mean can depend on the time steps. Bare foreign adatoms that are under 1e-20 a site name no solid, unless the face also holds islands of them, or bare carbon chains.", "crowding": "A fragment's binding weakens as in DFT's layers of it, or of one with the same two or more atoms other than H, and steeply beyond the densest, which a small cell can make too sharp for a large ligand. Any other, and NH3, is raised by the layer's spreading pressure times its van der Waals footprint, and if it's volatile by at most its binding. Any attraction in DFT's layers is left out, unless single atoms gather into islands. A gas with a calculated vapour pressure counts as volatile above 1e-4 Pa, a sharp switch that can itself start or stop the growth. Only this cycle's own layers lend their curves, so another cycle on this face may crowd the same fragment differently. A molecule that may lie on top of the layer takes almost no room, so one that evaporates slowly can pile up past a layer. A metal complex's saddle is raised as its reactants are, and any other by the mean of its two sides. There are no hydrogen bonds between unlike species, so NH3 and H2O are hindered too much. In 5678 of our rev-vdW-DF2 calculations of a fragment or a saddle in a layer of another, made after this rule was chosen, the mean rise was 0.52 eV, and 0.80 eV by this rule, whose mean error was 0.50 eV (77% of the rises' mean size). 40% of those layers were of O, CO, Cl or F, and 75% on pure metals. A full layer can jam, since a step's products need their whole size in it, which can give a false lack of growth. Growth can be very sensitive to those sizes: making one residue 7% smaller cut one cycle's a hundredfold, and giving fragments that differ only in H their own sizes, in place of one, moved some onsets by over 200 K, in several functionals alike. The model also assumes that H crowds only H, that bare metal atoms crowd only each other, that a co-reactant's own O, N, halogen, Si, B, Al or Zn species crowd only each other (but for O beside a halide or oxide precursor), and that all the rest crowd each other. In DFT's layers those groups do crowd each other. The assumption stands in for a real layer's defects and for reactions on top of it, so the groups' amounts can add up to more than a real face holds. One further run has a single group. Where a layer was calculated in two cells, and its lone fragment binds more strongly in the wider one than in the narrower, that gain is left out, as is any smaller repulsion."}, "checks_against_measurements": ["This model missed our pass mark against published processes (70% of each outcome right, and temperatures within 50 K, better than guessing their median and 75% in order). So did an earlier version, whose cases guided its changes. It ran at its own doses, on flat faces, and is fitted to no case, but wasn't built blind to any. Growth counted, self-limited or not, at any temperature that the paper tried, unless one foreign solid stayed favoured. The figures are rev-vdW-DF2's. Its new cases are too few for a pass. Of 6 processes that grew the metal, it grew it in 3, but all of those are just old cases with one more dose. In 6 that grew an oxide or a nitride, it grew no metal, but nothing else either. For 7 precursors, its temperatures of decomposition were a mean 219 K from the published ones (42% of the absolute temperature; +162 K with its sign), or 120 K (23%; +40 K) if their carbon can become graphite, against 85 K for guessing their median. Many of the published ones are only upper bounds, and one is disputed. On the old cases, which are no test of the changes, it grew the metal in 19 of the 24 that did (RPBE in 4, and rev-vdW-DF2 in 2 if every adsorbate crowds every other), and wrongly in 3 of the 11 that didn't. It was off by 78 K (16%; +58 K) in 18 lowest reported temperatures of growth, against 47 K for guessing, and by 267 K (50%; +255 K) in 8 of decomposition, or 126 K (24%; +37 K) with graphite, against 86 K. Temperatures outside 50 to 650 °C count as those ends, and without graphite 9 of the 15 precursors didn't decompose below 650 °C. Most of the processes that grew the metal burn the ligands of Ru, Rh or Ir, and none confirms the model's growth from a chloride, or of a silicide or an aluminide.", "The model also missed our pass mark on published processes for Co, Cu, Ni, Pt, W and four nitrides, with no silicide or aluminide among them. They were listed beforehand, but the model was then changed after runs on closely related cycles, and a few weren't calculated. In rev-vdW-DF2 it grew the metal in 13 of 15 that did (7 if every adsorbate crowds every other, and 4 in RPBE), though two of those were only a Cu precursor's own decomposition. The count stayed at 13 until more of nitrogen's steps were added, which made it 14, but that came after these results had been seen, so the gain is no test. It grew the metal in just 2 of 12 more that had been set aside as poorer tests. It grew a conducting nitride in 2 of 10 that did, and only from 450 °C. Of 28 that gave an oxide, another nitride or nothing, it wrongly grew the conductor in 11 (4 with that crowding), and nothing in 14. With O₂ or O₃ as the only co-reactant, all 12 processes of Co, Cu, Ni and W really gave oxides, but it gave the metal in 7. It was off by a mean 122 K (23% of the absolute temperature; +89 K with its sign) in 11 lowest reported temperatures of growth, most of all on the nitrides, against 79 K for guessing their median. In 11 temperatures of decomposition, many only bounds and none on Cu or Ni, it was off by 264 K (51%; +264 K), or 135 K (26%; +84 K) with graphite, against 66 K. Those figures count as 650 °C the 2 that didn't grow below that, and the 7 that didn't decompose (1 with graphite).", "Against the tabulated enthalpies of 26 whole reactions of 12 precursors (halides, carbonyls and RuO₄), for each molecule of precursor, the mean absolute error was 1.57 eV (47% of the mean size) in rev-vdW-DF2, 1.59 (47%) in r²SCAN+rVV10, 1.94 (57%) in optB88-vdW and 1.76 (52%) in RPBE. Every one was too far uphill in every method, so the methods' spread doesn't show this error. VASP repeated three of them in all but RPBE, and was a further 0.05 to 0.36 eV uphill (2% to 13% of the error). In rev-vdW-DF2, 93 differences between them of over 0.3 eV (5.1 on average) were 15% off, and 95% had the right sign. So rev-vdW-DF2 missed our pass mark (0.5 eV and 15%). For 3 that burn two precursors' ligands, the mean absolute error was 5.53 eV (8.9% of the mean size) in rev-vdW-DF2, 4.46 (7.1%) in r²SCAN+rVV10, 5.67 (9.1%) in optB88-vdW and 4.88 (7.8%) in RPBE. So rev-vdW-DF2 missed our pass mark (the same).", "Against 15 barriers of small molecules on Ru, Rh, Ir and NiAl, derived from measurements (three are those of functionals that match molecular beams, one of them RPBE), the mean absolute error was 0.41 eV (46% of the mean size) in rev-vdW-DF2, 0.50 (55%) in r²SCAN+rVV10, 0.35 (39%) in optB88-vdW and 0.16 (18%) in RPBE. On average rev-vdW-DF2 put the 7 from the gas 0.56 eV (77%) too low, the 5 splittings on the surface 0.29 eV (31%) too low and the 3 recombinations 0.28 eV (22%) too high. In rev-vdW-DF2, 29 differences between them of over 0.2 eV (0.87 on average) were 58% off, and 86% had the right sign. So rev-vdW-DF2 missed our pass mark (0.2 eV and 25%, with differences under 50% off and 85% right in sign). RPBE met it. Trends between faces are barely tested. No measured case had a halogen, a precursor or a large ligand, or was on Mo or a silicide.", "Against 9 binding energies of H, O and small molecules on Ru, Rh and Ir, derived from measurements, the mean absolute error was 0.33 eV (29% of the mean size) in rev-vdW-DF2, 0.49 (43%) in r²SCAN+rVV10, 0.33 (29%) in optB88-vdW and 0.29 (25%) in RPBE. In rev-vdW-DF2, all of them were too strong. RPBE's error is mostly that of NH₃ and two alkanes, which it binds too weakly or not at all. In rev-vdW-DF2, 7 differences between them of over 0.2 eV (0.61 on average) were 25% off, and 100% had the right sign. So rev-vdW-DF2 missed our pass mark (0.2 eV and 25%, with differences under 50% off and 85% right in sign). Trends between faces are barely tested. No measured case had a halogen, a precursor or a large ligand, or was on Mo or a compound."], "this_network": {"fragments": 71, "steps": {"with a saddle": 100, "with no saddle on their lowest proposed path": 4, "with an estimated top": 3, "left out for want of a value": 1}, "layers": 12, "left_out": ["CH3OH* → CH3* + OH*"]}, "how_steps_are_given": "Each functional's list is the reaction energy and the barrier (electronic, in eV), and log10 of the rate constant per second at 200, 300 and 400 °C. All are for the bare face, and count from reactants that lie apart, so crowding changes them. A rate is the constant times each reactant's coverage, and a landing's is for one site at its dose's pressure. The bonds and the prefactor are rev-vdW-DF2's, and the prefactor goes with the electronic barrier at 300 °C. The lists of fastest steps rank only scissions, chosen transfers and desorption, and not additions or most other reverse steps, which may be faster.", "cycle": {"simulation": "rev-vdW-DF2's at 600 °C", "outcome": "self-limited growth, with solid C favoured", "its last cycle's balance for each Pt atom, to two figures, without traces but with side reactions, which an endless supply of gas can make huge": "Pt(CH3)3Cp(g) + 2500 CH3OH(g) → Pt(s) + 93 HCHO(g) + 4 C2H2(g) + 2400 CO(g) + 4800 H2(g)", "route": "One closed route along that cycle's net flows, for one unit of Pt. Others run beside it, so its net reaction needn't be the balance. On balance this route takes up no CH3OH.", "net": {"reaction": "Pt(CH3)3Cp(g) → Pt(s) + 4 C2H2(g) + 3 H2(g)", "electronic energy, and free energy at 200, 300 and 400 °C with each gas at 1 bar, in eV": {"rev-vdW-DF2": [8.67, 3.79, 2.95, 2.11], "r²SCAN+rVV10": [9.37, 4.48, 3.65, 2.8], "optB88-vdW": [8.42, 3.53, 2.69, 1.85], "RPBE": [8.06, 3.17, 2.34, 1.5]}, "agreement": "The functionals agree on the sign at 300 °C, where they differ by up to 1.31 eV, or 45% of its mean size.", "by_other_methods": {"about": "Enthalpy at 298 K, partly from measurement. The gases and the solid's free atoms are in each method, in Gaussians, with rev-vdW-DF2's vibrations. The atoms condense by their elements' measured enthalpies of sublimation (CRC Handbook, 2000), and a compound forms from its elements in rev-vdW-DF2. It has no spin–orbit coupling, whose lowering of a heavy atom would put deposition further downhill. No rate or simulation uses it. Against the tabulated enthalpies of 12 reductions of gaseous halides and oxides by H₂, the mean absolute error was 0.46 eV (20% of the mean size) in ωB97M-V, 0.55 (23%) in ωB97M(2) and 0.35 (15%) in CCSD(T). So ωB97M-V missed our pass mark (0.5 eV and 15%). On the 26 reactions by which the slabs' methods were checked, the mean absolute error was 0.72 eV (21% of the mean size) in ωB97M-V, 0.85 (25%) in ωB97M(2) and 0.32 (9.4%) in CCSD(T). On the 3 that burn ligands, the mean absolute error was 1.68 eV (2.7% of the mean size) in ωB97M-V, 1.68 (2.7%) in ωB97M(2) and 0.32 (2.1%) in CCSD(T) (on the 1 that gave a value). No scored case had Rh or Ir.", "enthalpy_at_25_°C_eV": {"CCSD(T)": 7.17, "ωB97M-V": 7.14, "ωB97M(2)": 7.57}}}, "doses": [{"dose": "Pt(CH3)3Cp", "sum": "Pt(CH3)3Cp(g) + 2 C* → Pt(s) + CCHCHC* + 3 C2H2(g) + 3 H2(g)", "steps": [{"step": "Pt(CH3)3Cp(g) → Pt(CH3)3(Cp)*", "rev-vdW-DF2": [-1.28, 0.0, 3.7, 3.6, 3.6], "r²SCAN+rVV10": [-1.66, 0.0, 3.7, 3.6, 3.6], "optB88-vdW": [-1.28, 0.0, 3.7, 3.6, 3.6], "RPBE": [0.25, 0.25, -4.5, -3.9, -3.4]}, {"step": "Pt(CH3)3(Cp)* → Pt(cyclo[CCHCHCHCH])(CH3)3* + H*", "rev-vdW-DF2": [-1.62, 0.56, 8.0, 8.9, 9.5], "r²SCAN+rVV10": [-1.93, 0.63, 7.3, 8.3, 9.0], "optB88-vdW": [-1.46, 0.52, 8.5, 9.3, 9.8], "RPBE": [-0.66, 0.57, 8.0, 8.8, 9.4], "bonds_at_the_saddle": "C–H 1.51 Å", "log10_prefactor": 13.8}, {"step": "Pt(cyclo[CCHCHCHCH])(CH3)3* → Pt(CH3)3* + cyclo[CCHCHCHCH]*", "rev-vdW-DF2": [-0.04, 0.33, 9.7, 10.3, 10.8], "r²SCAN+rVV10": [-0.11, 0.39, 9.1, 9.8, 10.4], "optB88-vdW": [-0.04, 0.21, 11.0, 11.4, 11.7], "RPBE": [-0.24, 0.08, 12.4, 12.5, 12.7], "bonds_at_the_saddle": "Pt–C 2.79 Å", "log10_prefactor": 13.3}, {"step": "cyclo[CCHCHCHCH]* → CHCHCHCHC*", "rev-vdW-DF2": [-0.52, 1.26, 0.5, 2.8, 4.4], "r²SCAN+rVV10": [-0.66, 1.33, -0.3, 2.1, 3.8], "optB88-vdW": [-0.46, 1.23, 0.7, 3.0, 4.5], "RPBE": [-0.45, 1.21, 1.0, 3.2, 4.7], "bonds_at_the_saddle": "C–C 2.04 Å", "log10_prefactor": 13.8}, {"step": "Pt(CH3)3* → Pt(CH3)2* + CH3*", "rev-vdW-DF2": [-0.18, 0.66, 6.1, 7.2, 8.0], "r²SCAN+rVV10": [-0.26, 0.62, 6.6, 7.6, 8.3], "optB88-vdW": [-0.16, 0.71, 5.6, 6.8, 7.7], "RPBE": [-0.17, 0.88, 3.8, 5.3, 6.4], "bonds_at_the_saddle": "Pt–C 2.17 Å", "log10_prefactor": 13.0}, {"step": "CHCHCHCHC* → CCHCHCHC* + H*", "rev-vdW-DF2": [-0.16, 0.6, 8.5, 9.4, 10.1], "r²SCAN+rVV10": [-0.11, 0.57, 8.8, 9.7, 10.3], "optB88-vdW": [-0.2, 0.63, 8.1, 9.1, 9.9], "RPBE": [-0.37, 0.58, 8.7, 9.6, 10.2], "bonds_at_the_saddle": "C–H 1.43 Å", "log10_prefactor": 14.7}, {"step": "CCHCHCHC* → CHCHCHC* + C*", "rev-vdW-DF2": [1.64, -4.7, -1.7, 0.4], "r²SCAN+rVV10": [0.42, 1.47, -2.9, -0.3, 1.6], "optB88-vdW": [0.72, 1.75, -5.9, -2.7, -0.4], "RPBE": [0.83, 1.87, -7.1, -3.7, -1.3], "bonds_at_the_saddle": "C–C 2.22 Å", "log10_prefactor": 12.7}, {"step": "CHCHCHC* → CCHCHC* + H*", "rev-vdW-DF2": [-0.17, 0.46, 9.1, 9.7, 10.2], "r²SCAN+rVV10": [-0.39, 0.29, 10.9, 11.2, 11.5], "optB88-vdW": [0.06, 0.71, 6.5, 7.6, 8.4], "RPBE": [0.11, 0.77, 5.8, 7.1, 7.9], "bonds_at_the_saddle": "C–H 1.51 Å", "log10_prefactor": 13.8}, {"step": "Pt(CH3)2* → Pt(CH3)* + CH3*", "note": "Its lowest proposed path had no saddle. Any further barrier is the height of a pose on that path over the lowest one.", "rev-vdW-DF2": [-0.04, 0.41, 8.5, 9.1, 9.6], "r²SCAN+rVV10": [-0.14, 0.34, 9.2, 9.8, 10.2], "optB88-vdW": [-0.01, 0.45, 8.0, 8.8, 9.3], "RPBE": [0.06, 0.61, 6.4, 7.4, 8.2], "log10_prefactor": 12.8}, {"step": "Pt(CH3)* → Pt* + CH3*", "note": "Its lowest proposed path had no saddle. Any further barrier is the height of a pose on that path over the lowest one.", "rev-vdW-DF2": [0.22, 5.6, 6.7, 7.5], "r²SCAN+rVV10": [0.2, 5.6, 6.8, 7.6], "optB88-vdW": [0.18, 5.6, 6.8, 7.5], "RPBE": [0.38, 0.86, 3.3, 4.8, 5.9], "log10_prefactor": 12.4}, {"step": "CH3* → CH2* + H*", "times": "3", "rev-vdW-DF2": [0.09, 0.7, 5.6, 6.7, 7.5], "r²SCAN+rVV10": [-0.02, 0.63, 6.4, 7.3, 8.0], "optB88-vdW": [0.22, 0.83, 4.2, 5.6, 6.5], "RPBE": [0.28, 0.88, 3.7, 5.2, 6.2], "bonds_at_the_saddle": "C–H 1.54 Å", "log10_prefactor": 12.9}, {"step": "CH2* → CH* + H*", "times": "3", "rev-vdW-DF2": [-0.62, 0.18, 12.1, 12.3, 12.4], "r²SCAN+rVV10": [-0.77, 0.08, 13.0, 13.1, 13.1], "optB88-vdW": [-0.5, 0.28, 11.0, 11.3, 11.6], "RPBE": [-0.52, 0.27, 11.2, 11.5, 11.7], "bonds_at_the_saddle": "C–H 1.35 Å", "log10_prefactor": 13.9}, {"step": "CH* + C* → CHC*", "times": "3", "rev-vdW-DF2": [0.85, 1.52, -3.2, -0.4, 1.6], "r²SCAN+rVV10": [1.0, 1.57, -3.8, -0.9, 1.2], "optB88-vdW": [0.84, 1.59, -4.0, -1.1, 1.0], "RPBE": [0.84, 1.65, -4.6, -1.5, 0.6], "bonds_at_the_saddle": "C–C 1.52 Å", "log10_prefactor": 13.0}, {"step": "CHC* + H* → C2H2*", "times": "3", "rev-vdW-DF2": [-0.66, 5.6, 6.9, 7.7], "r²SCAN+rVV10": [-0.5, 0.74, 4.6, 6.0, 7.0], "optB88-vdW": [-0.78, 0.61, 5.9, 7.1, 8.0], "RPBE": [-0.79, 0.6, 6.1, 7.2, 8.0], "bonds_at_the_saddle": "C–H 1.58 Å", "log10_prefactor": 12.5}, {"step": "C2H2* → C2H2(g)", "times": "3", "rev-vdW-DF2": [2.7, 2.7, -10.9, -6.0, -2.6], "r²SCAN+rVV10": [3.07, 3.07, -14.9, -9.3, -5.4], "optB88-vdW": [2.54, 2.54, -9.2, -4.6, -1.4], "RPBE": [1.91, 1.91, -2.5, 0.9, 3.3], "log10_prefactor": 17.7}, {"step": "2 H* → H2*, with no saddle by assumption", "times": "3", "note": "Many starts of H2* fell apart as they relaxed on the learned potential PET-MAD, so the simulation lets it split and rejoin with no saddle, beside any path that has one. DFT didn't test that.", "reaction_energy_eV": {"rev-vdW-DF2": 0.86, "r²SCAN+rVV10": 1.13, "optB88-vdW": 0.69, "RPBE": 0.65}}, {"step": "H2* → H2(g)", "times": "3", "rev-vdW-DF2": [0.06, 0.06, 11.6, 11.6, 11.5], "r²SCAN+rVV10": [0.08, 0.08, 11.4, 11.4, 11.3], "optB88-vdW": [0.07, 0.07, 11.5, 11.5, 11.4], "RPBE": [-0.04, 0.0, 12.7, 12.4, 12.3], "log10_prefactor": 12.1}, {"step": "Pt* → Pt(s)", "reaction_energy_eV": {"rev-vdW-DF2": -1.16, "r²SCAN+rVV10": -1.13, "optB88-vdW": -1.11, "RPBE": -1.03}}]}, {"dose": "CH3OH", "sum": "CCHCHC* → C2H2(g) + 2 C*", "steps": [{"step": "CCHCHC* → CHCHC* + C*", "rev-vdW-DF2": [0.48, 1.83, -5.7, -2.4, 0.0], "r²SCAN+rVV10": [0.31, 1.87, -6.2, -2.8, -0.3], "optB88-vdW": [0.5, 1.83, -5.7, -2.4, 0.0], "RPBE": [0.54, 1.85, -6.0, -2.6, -0.2], "bonds_at_the_saddle": "C–C 2.19 Å", "log10_prefactor": 13.7}, {"step": "CHCHC* → C2H2* + C*", "rev-vdW-DF2": [-0.11, 1.31, -0.1, 2.3, 3.9], "r²SCAN+rVV10": [-0.22, 1.37, -0.7, 1.8, 3.5], "optB88-vdW": [-0.08, 1.28, 0.2, 2.5, 4.1], "RPBE": [-0.05, 1.3, 0.0, 2.3, 4.0], "bonds_at_the_saddle": "C–C 2.11 Å", "log10_prefactor": 13.8}, {"step": "C2H2* → C2H2(g)", "values": "as above"}]}]}, "competing_reactions": {"fastest_steps_of_each_reactant_and_ligand": {"Pt(CH3)3(Cp)*": [{"step": "Pt(CH3)3(Cp)* → Pt(cyclo[CCHCHCHCH])(CH3)3* + H*", "values": "as above"}, {"step": "Pt(CH3)3(Cp)* → Pt(CH3)3* + (Cp)*", "note": "Its top isn't a converged saddle, but is held where a learned potential's was.", "rev-vdW-DF2": [-2.43, 0.56, 7.5, 8.5, 9.1], "r²SCAN+rVV10": [-2.7, 0.49, 8.2, 9.1, 9.6], "optB88-vdW": [-2.38, 0.6, 7.0, 8.1, 8.8], "RPBE": [-1.78, 0.92, 3.7, 5.3, 6.4], "log10_prefactor": 13.4}, {"step": "Pt(CH3)3(Cp)* + H* → Pt(CH3)3* + CpH*", "note": "Its top isn't a converged saddle, but is held where a learned potential's was.", "rev-vdW-DF2": [-2.26, 6.8, 8.1, 8.9], "r²SCAN+rVV10": [-2.42, 0.7, 6.6, 7.9, 8.8], "optB88-vdW": [-2.32, 0.7, 6.6, 7.9, 8.8], "RPBE": [-1.77, 0.79, 5.6, 7.0, 8.1], "log10_prefactor": 14.0}, {"step": "Pt(CH3)3(Cp)* → Pt(CH3)3Cp(g)", "rev-vdW-DF2": [1.28, 1.28, 4.8, 7.1, 8.7], "r²SCAN+rVV10": [1.66, 1.66, 0.8, 3.8, 5.8], "optB88-vdW": [1.28, 1.28, 4.8, 7.1, 8.7], "RPBE": [-0.25, 0.0, 13.0, 13.1, 13.1], "log10_prefactor": 18.4}], "CH3OH*": [{"step": "CH3OH* → CH3OH(g)", "rev-vdW-DF2": [0.57, 0.57, 10.5, 11.4, 11.9], "r²SCAN+rVV10": [0.74, 0.74, 8.7, 9.9, 10.7], "optB88-vdW": [0.61, 0.61, 10.1, 11.1, 11.7], "RPBE": [-0.06, 0.0, 13.0, 13.1, 13.1], "log10_prefactor": 16.4}, {"step": "CH3OH* → CH2OH* + H*", "rev-vdW-DF2": [-0.27, 7.4, 8.4, 9.0], "r²SCAN+rVV10": [-0.37, 0.63, 7.5, 8.4, 9.1], "optB88-vdW": [-0.17, 0.73, 6.4, 7.5, 8.3], "RPBE": [-0.14, 0.71, 6.6, 7.7, 8.4], "bonds_at_the_saddle": "C–H 1.53 Å", "log10_prefactor": 13.9}, {"step": "CH3OH* → CH3O* + H*", "rev-vdW-DF2": [0.49, 0.8, 5.3, 6.4, 7.3], "r²SCAN+rVV10": [0.28, 0.82, 5.1, 6.3, 7.2], "optB88-vdW": [0.59, 0.83, 4.9, 6.2, 7.0], "RPBE": [0.85, 0.94, 3.8, 5.3, 6.3], "bonds_at_the_saddle": "O–H 1.64 Å", "log10_prefactor": 13.5}], "CH3*": [{"step": "CH3* → CH2* + H*", "values": "as above"}, {"step": "CH3* → CH3(g)", "rev-vdW-DF2": [2.28, 2.28, -7.2, -3.2, -0.5], "r²SCAN+rVV10": [2.24, 2.24, -6.8, -2.9, -0.2], "optB88-vdW": [2.25, 2.25, -6.9, -3.0, -0.3], "RPBE": [1.75, 1.75, -1.6, 1.4, 3.5], "log10_prefactor": 16.8}], "(Cp)*": [{"step": "(Cp)* → cyclo[CCHCHCHCH]* + H*", "rev-vdW-DF2": [0.78, 1.35, 0.6, 2.9, 4.5], "r²SCAN+rVV10": [0.66, 1.3, 1.1, 3.3, 4.9], "optB88-vdW": [0.89, 1.45, -0.5, 2.0, 3.7], "RPBE": [0.88, 1.46, -0.6, 1.9, 3.7], "bonds_at_the_saddle": "C–H 1.68 Å", "log10_prefactor": 14.7}, {"step": "(Cp)* → CHCHCHCHCH*", "rev-vdW-DF2": [0.36, 1.44, -1.4, 1.2, 3.0], "r²SCAN+rVV10": [0.25, 1.44, -1.5, 1.1, 3.0], "optB88-vdW": [0.42, 1.52, -2.2, 0.5, 2.4], "RPBE": [0.45, 1.54, -2.5, 0.3, 2.2], "bonds_at_the_saddle": "C–C 2.06 Å", "log10_prefactor": 13.8}]}, "the_precursor_alone": {"about": "One dose and purge of the precursor on the clean face at 400 °C, in rev-vdW-DF2's simulation.", "gases_given_off_less_taken_up_per_nm2": {"H2(g)": 9.4, "Pt(CH3)3Cp(g)": -2.0, "CH4(g)": 0.28}, "left_on_each_nm2": {"CCHCHC*": 3.2, "CCHCHCHC*": 0.57, "C*": 0.14}, "one_of_its_routes": "Pt(CH3)3Cp(g) → Pt(s) + CCHCHCHC* + 3/4 CCHCHC* + 19/4 H2(g)", "steps": [{"step": "Pt(CH3)3Cp(g) → Pt(CH3)3(Cp)*", "values": "as above"}, {"step": "Pt(CH3)3(Cp)* → Pt(cyclo[CCHCHCHCH])(CH3)3* + H*", "values": "as above"}, {"step": "Pt(cyclo[CCHCHCHCH])(CH3)3* → Pt(CH3)3* + cyclo[CCHCHCHCH]*", "values": "as above"}, {"step": "cyclo[CCHCHCHCH]* → CHCHCHCHC*", "values": "as above"}, {"step": "Pt(CH3)3* → Pt(CH3)2* + CH3*", "values": "as above"}, {"step": "CHCHCHCHC* → CCHCHCHC* + H*", "values": "as above"}, {"step": "Pt(CH3)2* → Pt(CH3)* + CH3*", "values": "as above"}, {"step": "Pt(CH3)* → Pt* + CH3*", "values": "as above"}, {"step": "CH3* → CH2* + H*", "times": "3", "values": "as above"}, {"step": "CH2* → CH* + H*", "times": "3", "values": "as above"}, {"step": "CH* → C* + H*", "times": "9/4", "rev-vdW-DF2": [0.46, 1.2, 1.6, 3.6, 5.1], "r²SCAN+rVV10": [0.29, 1.1, 2.6, 4.5, 5.8], "optB88-vdW": [0.55, 1.3, 0.5, 2.8, 4.4], "RPBE": [0.61, 1.36, -0.1, 2.2, 3.9], "bonds_at_the_saddle": "C–H 1.54 Å", "log10_prefactor": 14.2}, {"step": "CH* + C* → CHC*", "times": "3/4", "values": "as above"}, {"step": "CHC* + H* → C2H2*", "times": "3/4", "values": "as above"}, {"step": "C2H2* + C* → CHCHC*", "times": "3/4", "rev-vdW-DF2": [0.11, 1.41, -1.6, 1.0, 2.8], "r²SCAN+rVV10": [0.22, 1.59, -3.5, -0.6, 1.5], "optB88-vdW": [0.08, 1.36, -1.1, 1.4, 3.2], "RPBE": [0.05, 1.35, -0.9, 1.5, 3.3], "bonds_at_the_saddle": "C–C 2.11 Å", "log10_prefactor": 13.4}, {"step": "CHCHC* + C* → CCHCHC*", "times": "3/4", "rev-vdW-DF2": [-0.48, 1.35, -1.1, 1.4, 3.2], "r²SCAN+rVV10": [-0.31, 1.56, -3.3, -0.5, 1.5], "optB88-vdW": [-0.5, 1.33, -0.9, 1.5, 3.3], "RPBE": [-0.54, 1.31, -0.7, 1.7, 3.4], "bonds_at_the_saddle": "C–C 2.19 Å", "log10_prefactor": 13.3}, {"step": "2 H* → H2*, with no saddle by assumption", "times": "19/4", "values": "as above"}, {"step": "H2* → H2(g)", "times": "19/4", "values": "as above"}, {"step": "Pt* → Pt(s)", "values": "as above"}]}, "by_thermodynamics": {"about": "Each reactant's most favourable overall reaction by itself or with the film, whatever its rate, among the calculated solids and this network's gases, by rev-vdW-DF2's free energy at 300 °C.", "Pt(CH3)3Cp": {"reaction": "Pt(CH3)3Cp(g) → Pt(s) + 9/2 C(s) + 7/2 CH4(g)", "electronic energy, and free energy at 200, 300 and 400 °C with each gas at 1 bar, in eV": {"rev-vdW-DF2": [-4.91, -6.23, -6.48, -6.71], "r²SCAN+rVV10": [-5.05, -6.37, -6.62, -6.85], "optB88-vdW": [-4.97, -6.28, -6.53, -6.77], "RPBE": [-4.32, -5.64, -5.89, -6.12]}, "agreement": "The functionals agree on the sign at 300 °C, where they differ by up to 0.73 eV, or 11% of its mean size."}, "CH3OH": {"reaction": "CH3OH(g) → 1/4 CO2(g) + 3/4 CH4(g) + 1/2 H2O(g)", "electronic energy, and free energy at 200, 300 and 400 °C with each gas at 1 bar, in eV": {"rev-vdW-DF2": [-0.68, -0.99, -1.04, -1.09], "r²SCAN+rVV10": [-0.7, -1.01, -1.06, -1.11], "optB88-vdW": [-0.68, -0.99, -1.04, -1.1], "RPBE": [-0.78, -1.09, -1.15, -1.2]}, "agreement": "The functionals agree on the sign at 300 °C, where they differ by up to 0.11 eV, or 10% of its mean size."}}, "decomposition_in_the_gas": {"method": "Single points in Gaussian bases in our DFT code, on PBE0-D3(BJ) structures, for the single steps that a search with the learned potential OrbMol-v2 found likeliest. Saddles have transition-state theory's rates, and bonds that break without one a ceiling, from rejoining at every collision. The rates are for 10 Pa of the vapour in 100 Pa of N2, and are forward ones alone, so less is lost where the products rejoin. Surfaces, chains and routes of several steps aren't counted, and can be far faster. Against 5 measured rates of silanes' and aluminium alkyls' eliminations at high pressure, the rates were off by a mean factor of 18.1 in ωB97M-V, 19.8 in PBE0-D3(BJ) and 86.0 in r²SCAN-D4. As free-energy barriers, in ωB97M-V, 8 differences between them of over 0.2 eV (0.68 on average) were 29% off, and 100% had the right sign. So ωB97M-V missed our pass mark (tenfold, with differences under 50% off and 85% right in sign). No transition metal's rate was checked, nor the slowing at low pressure. These rates aren't in the simulation.", "Pt(CH3)3Cp": {"fastest_at_400_°C": "Pt(CH3)3Cp → Pt(CH3)2Cp + CH3", "doubts": ["The total lacks Pt(CH3)3Cp → Pt(cyclo[CCHCHCHCH])(CH3)2 + CH4, which has no rate but may be faster."], "log10 of a ceiling on the calculated channels' forward rate per second at 200, 300 and 400 °C": {"ωB97M-V": [-4.9, -0.8, 2.1], "PBE0-D3(BJ)": [-4.5, -0.5, 2.4], "r²SCAN-D4": [-3.4, 0.5, 3.2], "ωB97M(2)": [-6.5, -2.1, 1.0], "CCSD(T)": [-6.0, -1.7, 1.3]}}, "CH3OH": {"fastest_at_400_°C": "CH3OH → CH3 + OH", "log10 of a ceiling on the calculated channels' forward rate per second at 200, 300 and 400 °C": {"ωB97M-V": [-27.2, -20.1, -15.0], "PBE0-D3(BJ)": [-26.3, -19.3, -14.4], "r²SCAN-D4": [-24.5, -17.9, -13.2], "ωB97M(2)": [-27.5, -20.3, -15.2], "CCSD(T)": [-26.8, -19.7, -14.8]}}}}, "simulated_growth": {"about": "Simulated every 25 °C. Growth is the metal's atoms a nm² in the last cycle, and counts from 0.15. It's unlimited, as in chemical vapour deposition, if it's over 30 or if a dose of the precursor by itself still deposits over a quarter as much after 200 to 1,900 s of it, on the shared steps, which lack any traps or routes that this cycle's add. That deposit may then still be changing, by tenfold or more. What one reactant deposits otherwise is named at about that share, and etching is a net loss of the metal. Such rates assume an endless supply of gas. Self-limited growth needn't be saturated, since the cycle may clear the residues that stop a reactant by itself. A window is where growth is self-limited, the metal's share of the deposit is within 9 at.% of the film's, the precursor doesn't go on depositing with its residues, and no foreign solid is named. One is named only if it's favoured at the end of every dose (in unlimited growth, of the precursor's), among the elements and the incomplete set of compounds, nearly all binary, that were calculated. The face also has to hold over one atom a nm² of each of its foreign elements, even if only in whole ligands, so a solid may be favoured within a window too. Of several, the one that gains most for each of its atoms is named, though another may be more stable. All four functionals put every checked deposition from a halide, a carbonyl or RuO4 too far uphill, by about half of its enthalpy's mean size, so a lack of growth, or etching, may be false even where they agree.", "doubt": "As the precursor lands, a ligand already lets go of much of its hold on the metal, so its binding includes that, and its first barriers aren't those of the whole molecule. Whether a search finds such a form is partly chance, and can make similar precursors' binding differ by over 2 eV. The precursor's carbon has no sink in the model's main runs, so any that stays shuts the face, and limits the growth by assumption. A lack of deposition by the precursor alone, or a window's upper end, is therefore no sign that it's stable. In the other limit, if its carbon can also become graphite with no barrier, which may be too easy, the precursor alone first goes on depositing at 425 °C in rev-vdW-DF2. Only bare C atoms and chains become graphite, so any other fragments can jam the face, and delay that by over 100 K.", "rev-vdW-DF2": {"outcomes": {"50 to 575 °C": "no growth of Pt, with solid C favoured", "600 to 650 °C": "self-limited growth, with solid C favoured"}, "°C": [100, 150, 200, 250, 300, 350, 400], "Pt in a cycle": [0.0084, 0, 0, 0, 0, 0, 0], "Pt from the precursor alone, with no sink for its carbon": [0.0077, 0.011, 0.0077, 0, 0, 0, 0], "Pt from the precursor alone, if its residues can form solids, and its carbon graphite, with no barrier": [0.017, 0.027, 0.0063, 0, 0, 0.014, 0], "C left in broken ligands by its first dose": [4.6, 3.4, 5.6, 12, 15, 16, 16], "at_400_°C_where_the_cycles_give_no_growth": {"left_on_each_nm2": {"CCHCHC*": 4.5}, "most_limiting_step": "The face is still slowly filling with C, of which the doses remove less than they bring."}}, "r²SCAN+rVV10": {"outcomes": {"50 to 650 °C": "no growth of Pt, with solid C favoured"}, "°C": [100, 150, 200, 250, 300, 350, 400], "Pt in a cycle": [0, 0, 0, 0, 0, 0, 0], "Pt from the precursor alone, with no sink for its carbon": [0.013, 0, 0, 0, 0, 0, 0], "Pt from the precursor alone, if its residues can form solids, and its carbon graphite, with no barrier": [0.028, 0.099, 0.014, 0, 0.026, 0.011, 0], "still_changing_in_the_last_cycle": "100 °C", "C left in broken ligands by its first dose": [3.9, 4.2, 7.0, 13, 16, 16, 17], "at_400_°C_where_the_cycles_give_no_growth": {"left_on_each_nm2": {"CCHCHC*": 4.5}, "most_limiting_step": "The face is still slowly filling with C, of which the doses remove less than they bring."}}, "optB88-vdW": {"outcomes": {"50 to 500 °C": "no growth of Pt, with solid C favoured", "525 to 650 °C": "self-limited growth, with solid C favoured"}, "°C": [100, 150, 200, 250, 300, 350, 400], "Pt in a cycle": [0.006, 0, 0, 0, 0, 0, 0], "Pt from the precursor alone, with no sink for its carbon": [0.011, 0, 0, 0, 0, 0, 0.0087], "Pt from the precursor alone, if its residues can form solids, and its carbon graphite, with no barrier": [0.01, 0, 0.0058, 0.02, 0, 0, 0.0066], "C left in broken ligands by its first dose": [7.6, 4.7, 8.1, 14, 17, 16, 16], "at_400_°C_where_the_cycles_give_no_growth": {"left_on_each_nm2": {"CCHCHC*": 4.4}, "most_limiting_step": "The face is still slowly filling with C, of which the doses remove less than they bring."}}, "RPBE": {"outcomes": {"50 to 650 °C": "no growth of Pt"}, "°C": [100, 150, 200, 250, 300, 350, 400], "Pt in a cycle": [0, 0, 0, 0, 0, 0, 0], "Pt from the precursor alone, with no sink for its carbon": [0, 0, 0, 0, 0, 0, 0], "Pt from the precursor alone, if its residues can form solids, and its carbon graphite, with no barrier": [0, 0, 0, 0, 0, 0, 0], "C left in broken ligands by its first dose": [0, 0, 0, 0, 0, 0, 0], "at_400_°C_where_the_cycles_give_no_growth": {"left_on_each_nm2": {}, "most_limiting_step": "Pt(CH3)3(Cp)* → Pt(cyclo[CCHCHCHCH])(CH3)3* + H*, in the dose and purge of Pt(CH3)3Cp. Its barrier on the bare face is 0.57 eV. Made ten times faster both ways, it raises the growth a few cycles later from 2.1e-06 to 2.1e-05, the most of 36 tried that pile up no residue. Over the last 20 of 200 more cycles the mean growth is 2e-05 with that haste, and 2.1e-06 without."}}, "rev-vdW-DF2, if every adsorbate crowds every other": {"50 to 600 °C": "no growth of Pt, with solid C favoured", "625 to 650 °C": "self-limited growth, with solid C favoured"}}, "one_simulated_cycle": {"about": "Cycle 6 of rev-vdW-DF2's simulation at 600 °C, on each nm². Only the largest amounts are given.", "doses": [{"dose": "Pt(CH3)3Cp", "gases_given_off_less_taken_up": {"H2(g)": 0.98, "Pt(CH3)3Cp(g)": -0.23, "C2H2(g)": 0.068}, "left_after_its_purge": {"CCHCHC*": 4.3, "C*": 0.15}}, {"dose": "CH3OH", "gases_given_off_less_taken_up": {"H2(g)": 1100, "CH3OH(g)": -570, "CO(g)": 550, "HCHO(g)": 22, "C2H2(g)": 0.86}, "left_after_its_purge": {"CCHCHC*": 3.7, "C*": 0.71}}]}, "simulated_window_up_to_400_°C": {"rev-vdW-DF2": "none", "r²SCAN+rVV10": "none", "optB88-vdW": "none", "RPBE": "none", "agreement": "No functional has one.", "rev-vdW-DF2, if every adsorbate crowds every other": "none", "rev-vdW-DF2, if the steps whose tops weren't found have no barrier": "none"}}